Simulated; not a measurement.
{"formula": "Ag5Se", "space_group": "P-62m", "property": "relaxed structure and formation energy", "method": {"name": "r²SCAN", "program": "dft", "known_error": "On alloys and other crystals with few anions or none in our tests, it missed measured formation enthalpies by 0.05 eV per atom and volumes by 1.5% on average. Its competing phases and elements may have used any of our builds. Put on one zero, their energies agreed within 0.13 meV per atom in nine of ten, but about one magnetic run in fifty ended in another state."}, "notes": ["A learned potential took the relaxation's first steps, and DFT finished it. No distortion of lower symmetry was looked for, except any that an order of spins or orbitals brings, so the crystal may be unstable against one.", "The hull is built from a list of measured and predicted phases of these elements, in the same method. Most of those were relaxed by a learned potential and then loosely by DFT, which in a few left the potential's cell as it was.", "In our tests the cohesive energies of 22 transition metals missed by 0.4 eV per atom on average, and a compound carries its elements' errors in proportion.", "The states at the Fermi level are averaged over about 0.1 eV.", "A label such as Ag1 counts that element's sites, in the structure's order.", "The formation energy is relative to fcc Ag and trigonal Se."], "values": {"formation_energy_eV_per_atom": 0.012, "energy_above_hull_meV_per_atom": 78, "cohesive_energy_eV_per_atom": 2.8, "band_gap_eV": 0.0, "states_at_fermi_level_per_eV_per_atom": 0.18, "unenhanced_sommerfeld_coefficient_mJ_per_K2_per_mol_of_atoms": 0.43, "density_g_per_cm3": 9.47, "volume_Å3_per_atom": 18.07, "magnetic_order": "none", "dimensions_of_bonding": 3, "is_polar": false, "nearest_neighbours_Å": {"Ag–Ag": 2.91, "Ag–Se": 2.95}, "neighbours": {"Ag1": "9 Ag (6 at 2.92 and 3 at 2.95 Å) and 3 Se at 2.95 Å", "Ag2": "10 Ag (4 at 2.91, 4 at 2.92 and 2 at 3.05 Å) and 2 Se at 2.97 Å", "Se": "12 Ag (6 at 2.95 and 6 at 2.97 Å) [SeAg₁₂ anticuboctahedron]"}, "lowest_mixture_of_other_formulas": [{"formula": "Ag2Se", "space_group": "P2_12_12_1", "share_of_atoms": 0.5, "formation_energy_eV_per_atom": -0.132, "structure_is_from": "the Materials Project"}, {"formula": "Ag", "share_of_atoms": 0.5}], "energy_above_that_mixture_meV_per_atom": 78}, "structure": {"cell": {"a": 5.117, "c": 4.78}, "sites": [["Ag", "2c", "1/3", "2/3", 0], ["Ag", "3g", 0.3436, 0, 0.5], ["Se", "1a", 0, 0, 0]], "relaxed_in": "r²SCAN", "before_relaxation": {"source": "a calculated one from the Alexandria database", "space_group": "P-62m", "cell": {"a": 5.151, "c": 4.852}, "sites": [["Ag", "2c", "1/3", "2/3", 0], ["Ag", "3g", 0.3398, 0, 0.5], ["Se", "1a", 0, 0, 0]]}}, "notes_on_the_results": {"notes": ["Through its 3 Se, Ag1 shares edges with 3 Ag, and corners with 27 Ag (Ag–Se–Ag 59 to 180°). Through its 2 Se, Ag2 shares edges with 2 Ag, and corners with 18 Ag (Ag–Se–Ag 59 to 146°).", "Another structure of this formula, one from Alexandria in space group Cmmm, lies 32 meV per atom below the crystal. That structure has a formation energy of −0.020 eV per atom and 18.1 Å³ per atom, and is listed with 6 atoms in its primitive cell. On its own mesh of k-points, that structure's gap is zero in r²SCAN.", "No lower state came from starting with parallel spins."]}, "run_times": {"relaxation_and_ground_state": ["The learned potential PET-MAD, first guess at the structure, which DFT may not use (6 atoms): 12 s on 4 vCPUs (Intel Xeon).", "r²SCAN single point, 5 runs (6 atoms): from 11 s (392 k-points, light settings) to 19 s (1,100 k-points) on 4 vCPUs (Intel Xeon), summing to 76 s.", "r²SCAN relaxation (6 atoms, 8×8×8 k-mesh, 5 steps): 32 s on 4 vCPUs (Intel Xeon).", "r²SCAN relaxation (6 atoms, 1,100 k-points, 4 steps): 14 s on 16 vCPUs (Intel Xeon).", "r²SCAN single point with band energies (6 atoms, 8×8×8 k-mesh, bands at 188 k-points): 48 s on 4 vCPUs (Intel Xeon).", "Together these used 15 vCPU-minutes."]}}